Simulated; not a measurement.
{"formula": "C10H8Br2N2Pb", "space_group": "C2/c", "property": "effective masses", "method": {"name": "r²SCAN+rVV10 without spin–orbit coupling or phonons, as the bare bands' conductivity masses, averaged over each edge's carriers at 300 K", "program": "The DFT code and BoltzTraP2 26.3.1", "known_error": "In our tests against HSE06 with spin–orbit coupling, r²SCAN's mean masses were 8% off for the electrons of 12 semiconductors and 13% off for the holes of nine, which were mostly too light."}, "notes": ["A carrier's mass is the harmonic mean over directions.", "The distance to the next band is the least at one k-point, among the states within 0.1 eV of the edge.", "A density-of-states mass gives the effective density of states at 300 K, and can lie under the conductivity mass where a band isn't parabolic.", "Spin–orbit coupling on its heavy atoms can change the masses markedly.", "Coordinates of k are in the reciprocal axes of the conventional cell.", "The remaining notes are on the crystal's structure and ground state.", "Without spin–orbit coupling, the gap in r²SCAN+rVV10 of a halide of Tl or Pb is typically about 10% too narrow."], "values": {"electron_mass_mₑ": 2.3, "electron_masses_by_direction_mₑ": {"along c": 1.1, "normal to the bc plane": 5.5, "along b": 6.2}, "electron_density_of_states_mass_mₑ": 2.4, "effective_density_of_conduction_states_at_300_K_per_cm3": 9.4e+19, "conduction_bottom_at": "zone-boundary point k = (1, 0, 0)", "distance_to_the_next_conduction_band_eV": 0.73, "hole_mass_mₑ": 2.9, "hole_masses_by_direction_mₑ": {"at 10° from [101]": 2.0, "along b": 3.2, "at 26° from [10−1]": 4.6}, "hole_density_of_states_mass_mₑ": 2.5, "effective_density_of_valence_states_at_300_K_per_cm3": 1e+20, "valence_top_at": "zone-boundary point k = (1, 0, 0)", "distance_to_the_next_valence_band_eV": 0.07}, "structure": {"cell": {"a": 15.576, "b": 9.808, "c": 8.154, "beta": 102.27}, "sites": [["N", "8f", 0.0681, 0.2231, 0.3841], ["H", "8f", 0.0563, 0.1177, 0.8389], ["H", "8f", 0.157, 0.3313, 0.5589], ["H", "8f", 0.184, 0.1051, 0.072], ["H", "8f", 0.2369, 0.1242, 0.6902], ["Pb", "4e", 0, 0.4383, 0.25], ["C", "8f", 0.0385, 0.1012, 0.3209], ["C", "8f", 0.0795, 0.0189, 0.8883], ["C", "8f", 0.137, 0.2296, 0.5133], ["C", "8f", 0.1517, 0.0119, 0.0207], ["C", "8f", 0.1812, 0.1146, 0.5854], ["Br", "8f", 0.1268, 0.3884, 0.0238]], "relaxed_in": "r²SCAN+rVV10", "starting_structure": "a measured one from the Crystallography Open Database"}, "ground_state": {"method": "r²SCAN+rVV10", "program": "dft", "energy_above_hull_meV_per_atom": 187, "magnetic_order": "none"}, "run_times": {"this_property": ["r²SCAN+rVV10 single point with band energies, 5 runs (46 atoms, 18 k-points): from 15 s (bands at 32 k-points) to 54 s (bands at 320 k-points) on 16 vCPUs (AMD EPYC), summing to 3.4 min.", "BoltzTraP2, band interpolation and Boltzmann transport (46 atoms, 4 bands, 452 irreducible k-points): 3 s on 4 vCPUs (Intel Xeon).", "Together these used 54 vCPU-minutes."]}}